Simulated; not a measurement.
{"formula": "Ba2CaSi4B2O14", "space_group": "I-42m", "property": "lattice thermal conductivity", "of": {"temperature_K": 300}, "method": {"name": "the phonons' Boltzmann equation with three-phonon, four-phonon and isotope scattering, and wave-like tunnelling between branches, on forces from r²SCAN", "program": "The DFT code, and phono3py 4.13, with our own scripts for the force constants, the four-phonon rates and the isotopes' scattering", "known_error": "In our test of r²SCAN near 300 K on 44 crystals that are bonded in three dimensions, it lay typically 13% above single crystals' measured values and 50% above polycrystals', and one in ten was off by a factor of 2. Our first tests had four-phonon rates from the quartic constants alone. With this record's method, on r²SCAN's or r²SCAN+rVV10's forces from the DFT code, 68 crystals' conductivities near 300 K lay a median of 12% above their measured values, and missed them by a factor of 1.3 on average. Most of those have no molecular ion."}, "notes": ["The conductivity is a mean over directions, for the perfect lattice as it is at 0 K, whether or not that survives to this temperature.", "The force constants were fitted to the forces in 36 randomly displaced supercells, with Born charges found by perturbation theory with r²SCAN.", "The strongest bonds set the cubic forces' share, which says little of a loosely held atom.", "The carriers' medians are weighted by the heat that each mode carries, and that of the free path needn't be the product of the other two. These medians follow whichever modes still carry the heat, so more scattering can raise them.", "Branches are counted from the lowest at each wavevector.", "The phonons' mesh has 90 wavevectors, and a listed mode's share of the heat is that of all its equivalent wavevectors together. The modes nearest Γ also stand for the longer waves that the mesh misses, so their shares, and those of the lowest frequencies, depend on the mesh.", "Tunnelling between branches is in the conductivity, and is left out of the shares of the heat and of the medians.", "The grains' walls are taken to scatter every phonon. The values by axis within one grain have the bulk crystal's tunnelling.", "An element's sites are numbered in the order in which the structure lists them.", "Wavevectors q are in the reciprocal axes of the conventional cell.", "The remaining notes are on the crystal's structure and ground state.", "The gap in r²SCAN is typically 20 to 30% too narrow, by our tests."], "structure": {"cell": {"a": 10.947, "c": 10.296}, "sites": [["Ba", "8i", 0.2048, 0.2048, 0.4991], ["Ca", "4e", 0, 0, 0.2553], ["Si", "16j", 0.0146, 0.2987, 0.7636], ["B", "8f", 0.167, 0, 0], ["O", "8i", 0.0937, 0.0937, 0.0664], ["O", "16j", 0.0029, 0.1969, 0.3455], ["O", "16j", 0.0604, 0.2462, 0.9023], ["O", "16j", 0.1107, 0.3765, 0.2116]], "relaxed_in": "r²SCAN", "starting_structure": "a measured one from the Crystallography Open Database"}, "values": {"conductivity_W_per_m_K": 2.2, "conductivity_by_axis_W_per_m_K": {"a": 2.1, "b": 2.1, "c": 2.3}, "isotopically_pure_conductivity_W_per_m_K": 2.2, "conductivity_in_100_nm_grains_W_per_m_K": 1.8, "conductivity_by_axis_within_one_100_nm_grain_W_per_m_K": {"a": 1.9, "b": 1.9, "c": 1.7}, "frequency_below_which_heat_is_carried_in_100_nm_grains_cm-1": {"50%": 69, "90%": 441}, "percent_of_heat_by_the_lowest_three_branches_in_100_nm_grains": 43, "lattice_thermal_diffusivity_mm2_per_s": 1.1, "isochoric_heat_capacity_MJ_per_m3_K": 1.94, "heat_carriers": {"median_free_path_nm": null, "median_speed_km_per_s": 2.4, "median_lifetime_ps": null, "percent_of_heat_capacity_that_carries_half_the_heat": null}, "frequency_below_which_heat_is_carried_cm-1": {"50%": 56, "90%": 364}, "percent_of_heat_by_frequency_cm-1": {"0 to 50": 43, "50 to 100": 25, "100 to 150": 8, "150 to 200": 7, "200 to 250": 2, "250 to 300": 2, "300 to 350": 2, "350 to 400": 1, "400 to 450": 2, "450 to 500": 3, "over 500": 5}, "percent_of_heat_by_branch": {"1": 14, "2": 26, "3": 13, "4": 3, "5": 2, "6": 7, "7 to 138": 35}, "modes_that_carry_the_most_heat": [{"branch": 3, "at": "q = (0, 0, 1/5)", "equivalent_wavevectors": 2, "frequency_cm-1": 40, "speed_km_per_s": 6.0, "lifetime_ps": null, "percent_of_heat": null}, {"branch": 2, "at": "q = (1/3, 0, 1/5)", "equivalent_wavevectors": 8, "frequency_cm-1": 42, "speed_km_per_s": 3.1, "lifetime_ps": null, "percent_of_heat": null}, {"branch": 2, "at": "q = (1/3, 0, 0)", "equivalent_wavevectors": 4, "frequency_cm-1": 35, "speed_km_per_s": 3.2, "lifetime_ps": null, "percent_of_heat": null}, {"branch": 6, "at": "q = (1/3, 0, 0)", "equivalent_wavevectors": 4, "frequency_cm-1": 68, "speed_km_per_s": 4.0, "lifetime_ps": null, "percent_of_heat": null}, {"branch": 1, "at": "q = (1/3, 0, 1/5)", "equivalent_wavevectors": 8, "frequency_cm-1": 38, "speed_km_per_s": 2.5, "lifetime_ps": null, "percent_of_heat": null}, {"branch": 2, "at": "q = (0, 0, 1/5)", "equivalent_wavevectors": 2, "frequency_cm-1": 22, "speed_km_per_s": 3.1, "lifetime_ps": null, "percent_of_heat": null}, {"branch": 1, "at": "q = (0, 0, 1/5)", "equivalent_wavevectors": 2, "frequency_cm-1": 22, "speed_km_per_s": 3.1, "lifetime_ps": null, "percent_of_heat": null}, {"branch": 6, "at": "q = (1/3, 0, 1/5)", "equivalent_wavevectors": 8, "frequency_cm-1": 74, "speed_km_per_s": 3.1, "lifetime_ps": null, "percent_of_heat": null}], "heat_capacity_weighted_anharmonic_linewidth_percent_of_frequency": 1.8, "cubic_forces_at_classical_thermal_displacements_percent_of_harmonic": 13, "four_phonon_percent_of_heat_carrying_phonons_scattering": 9, "tunnelling_percent_of_conductivity": 27}, "ground_state": {"method": "r²SCAN", "program": "dft", "energy_above_hull_meV_per_atom": 0, "magnetic_order": "none"}, "notes_on_the_results": {"notes": ["The isotopes' scattering is by Tamura's formula, with each atom's density of modes from our own sum over 7,246 wavevectors, in place of phono3py's widths.", "The four-phonon rates are our own sum of the golden rule. Beside the quartic constants, their amplitude has the cubic ones in second order, which cancel much of the quartic term where stiff bonds swing.", "Resonances, which the three-phonon rates already count, are subtracted from the four-phonon ones, and a rate that then falls below zero is set to zero.", "The conductivity may not be converged, since the mesh of phonons has only 90 wavevectors.", "The value along c is rough, since in the relaxation-time approximation it changes by 21% between a coarser mesh of phonons and this one.", "In a piezoelectric crystal single modes' lifetimes are sensitive to the dynamical quadrupoles, which are left out. So the listed modes have no lifetimes or shares of the heat, and only the speed is given for the carriers.", "The conductivity would be 8% higher without four-phonon scattering, and unchanged in the relaxation-time approximation.", "Our own correction for the longest sound waves, which phono3py's mesh samples poorly, gives 11% of the conductivity.", "Tunnelling isn't calculated again for the mean values without four-phonon scattering, with one isotope of each element and in grains, but is held at 0.59 W/(m K).", "By the fitted force constants, the lowest optical mode at Γ is 51 cm⁻¹, moving the atoms mostly perpendicular to c, with 73% of its kinetic energy on Ba and 24% on O (11% on O2); and the lowest mode of the waves that double the cell, at the zone-boundary point q = (0, 0, 1), is 49 cm⁻¹, with 52% of its kinetic energy on Ba and 31% on O (14% on O2 and 10% on O4).", "A separate calculation of its harmonic spectrum, by frozen waves, found no imaginary mode at its own wavevectors."]}, "run_times": {"this_property": ["Drawing of randomly displaced supercells: 4 s on 4 vCPUs (AMD EPYC).", "r²SCAN single point, 40 runs: from 15 s (184 atoms, 2 k-points) to 79 s (230 atoms, 4 k-points) on 16 vCPUs (AMD EPYC), summing to 23 min.", "r²SCAN DFPT permittivity and Born charges with their ground state (46 atoms, 3×3×3 k-mesh, further k-points of its own for the field's response): 30 s on 16 vCPUs (AMD EPYC).", "phono3py and our own script, phonon Boltzmann transport with three-phonon scattering and randomly sampled four-phonon processes, after a fit of force constants to given forces (46 atoms, 90 three-phonon q-points): 11 min on 16 vCPUs (AMD EPYC).", "Together these used 9.4 vCPU-hours."]}}